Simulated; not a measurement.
{"series": "A radical breaks one of a surface atom's bonds (the etchant: F; the surface: Ge(110), with one H on each top Ge atom; the site: 1; the atom's end groups at first: F; the atom that the radical attacks: the reacting one; the kind of bond: one to the solid; the earlier steps' gas: HF)", "what_changes": "the number of earlier steps on that atom, and where an atom has unlike bonds the one that breaks", "about": "These values are gathered from the members' own records, and the series may have further members that aren't given here. A pair of members is compared in the methods that have both. The methods disagree on it if two put it in opposite orders, each by more than any stated margin, and it's otherwise too close to tell if one is within that margin. Signs are counted likewise. A percentage is null where the mean size is within the margin. Agreement between methods doesn't show that they're right.", "quantities": [{"quantity": "the largest rise on the whole way from the reactants to the products, any desorption included, in eV", "methods_and_checks": [{"for": ["0, (*Ge)(*GeH)₂GeF, bond to *Ge (a back bond)", "0, (*Ge)(*GeH)₂GeF, bond to *GeH (a chain bond)"], "about": "Plane-wave PAW DFT on slabs in the DFT code, with no zero-point terms. A learned potential proposed the structures, r²SCAN+rVV10 converged them, and any other method is a single point on those. For five abstractions of H from silanes and germane by H or Br atoms in the gas, whose measured activation energies are 0.03 to 0.22 eV, r²SCAN+rVV10 and HSE06-D3(BJ) gave no barrier, and CCSD(T) on r²SCAN+rVV10's paths was 67% too low, so all missed our mark. The highest step of one atom's removal didn't predict the measured activation energies of eight whole etches of Si and SiO₂, and missed our mark. Three of those, all by halogens or their atoms, had a stage for which no path to a stable product was found, and the other five were off by 0.8 eV on average (about 80%). RPBE has no dispersion term, so can put a state that dispersion binds, as it does a large adsorbed molecule, far too high. The methods' agreement is therefore also counted without it. A value “on a cluster” is a hybrid's on the slab, corrected to the named method on a cluster that is cut from it, and so isn't independent of that hybrid's."}, {"for": ["1, (*Ge)(*GeH)GeF₂, bond to *Ge (a back bond)", "1, (*Ge)(*GeH)GeF₂, bond to *GeH (a chain bond)", "2, (*Ge)GeF₃, bond to *Ge (a back bond)"], "about": "Plane-wave PAW DFT on slabs in the DFT code, with no zero-point terms. A learned potential proposed the structures, r²SCAN+rVV10 converged them, and any other method is a single point on those. For five abstractions of H from silanes and germane by H or Br atoms in the gas, whose measured activation energies are 0.03 to 0.22 eV, r²SCAN+rVV10 and HSE06-D3(BJ) gave no barrier, and CCSD(T) on r²SCAN+rVV10's paths was 67% too low, so all missed our mark. The highest step of one atom's removal didn't predict the measured activation energies of eight whole etches of Si and SiO₂, and missed our mark. Three of those, all by halogens or their atoms, had a stage for which no path to a stable product was found, and the other five were off by 0.8 eV on average (about 80%). RPBE has no dispersion term, so can put a state that dispersion binds, as it does a large adsorbed molecule, far too high. The methods' agreement is therefore also counted without it."}]}, {"quantity": "the reaction energy, in eV", "methods_and_checks": [{"for": ["0, (*Ge)(*GeH)₂GeF, bond to *Ge (a back bond)"], "about": "Plane-wave PAW DFT on slabs in the DFT code, with no zero-point terms. A learned potential proposed the structures, r²SCAN+rVV10 converged them, and any other method is a single point on those. For five abstractions of H from silanes and germane by H or Br atoms in the gas, whose measured activation energies are 0.03 to 0.22 eV, r²SCAN+rVV10 and HSE06-D3(BJ) gave no barrier, and CCSD(T) on r²SCAN+rVV10's paths was 67% too low, so all missed our mark. The highest step of one atom's removal didn't predict the measured activation energies of eight whole etches of Si and SiO₂, and missed our mark. Three of those, all by halogens or their atoms, had a stage for which no path to a stable product was found, and the other five were off by 0.8 eV on average (about 80%). RPBE has no dispersion term, so can put a state that dispersion binds, as it does a large adsorbed molecule, far too high. The methods' agreement is therefore also counted without it. A value “on a cluster” is a hybrid's on the slab, corrected to the named method on a cluster that is cut from it, and so isn't independent of that hybrid's."}, {"for": ["1, (*Ge)(*GeH)GeF₂, bond to *Ge (a back bond)", "1, (*Ge)(*GeH)GeF₂, bond to *GeH (a chain bond)", "2, (*Ge)GeF₃, bond to *Ge (a back bond)"], "about": "Plane-wave PAW DFT on slabs in the DFT code, with no zero-point terms. A learned potential proposed the structures, r²SCAN+rVV10 converged them, and any other method is a single point on those. For five abstractions of H from silanes and germane by H or Br atoms in the gas, whose measured activation energies are 0.03 to 0.22 eV, r²SCAN+rVV10 and HSE06-D3(BJ) gave no barrier, and CCSD(T) on r²SCAN+rVV10's paths was 67% too low, so all missed our mark. The highest step of one atom's removal didn't predict the measured activation energies of eight whole etches of Si and SiO₂, and missed our mark. Three of those, all by halogens or their atoms, had a stage for which no path to a stable product was found, and the other five were off by 0.8 eV on average (about 80%). RPBE has no dispersion term, so can put a state that dispersion binds, as it does a large adsorbed molecule, far too high. The methods' agreement is therefore also counted without it."}], "members": [{"member": "0, (*Ge)(*GeH)₂GeF, bond to *Ge (a back bond)", "note": "Its own record lists a doubt.", "r²SCAN+rVV10": -3.06, "HSE06-D3(BJ)": -2.83, "rev-vdW-DF2": -3.29, "RPBE": -2.95, "ωB97M-V on a cluster": -2.97}, {"member": "1, (*Ge)(*GeH)GeF₂, bond to *Ge (a back bond)", "note": "Its own record lists a doubt. Earlier steps pressed their atoms into a tight place, and the value includes the relief of any strain there.", "r²SCAN+rVV10": -3.52, "HSE06-D3(BJ)": -3.35, "rev-vdW-DF2": -3.75, "RPBE": -3.65}, {"member": "1, (*Ge)(*GeH)GeF₂, bond to *GeH (a chain bond)", "note": "Its value was withheld. A search for the etchant's first reaction there has a record of its own. Earlier steps pressed their atoms into a tight place, and the value includes the relief of any strain there."}, {"member": "2, (*Ge)GeF₃, bond to *Ge (a back bond)", "note": "Its own record lists a doubt. Earlier steps left its group in a pit, and the value includes the relief of any strain there.", "r²SCAN+rVV10": -3.25, "HSE06-D3(BJ)": -3.16, "rev-vdW-DF2": -3.55, "RPBE": -4.29}], "agreement": {"margin": 0.03, "all methods but RPBE and ωB97M-V on a cluster": {"on_each_member's_sign": {"agree": 3, "disagree": 0}, "on_each_pair's_order": {"agree": 3, "disagree": 0}}, "all methods": {"on_each_member's_sign": {"agree": 3, "disagree": 0}, "on_each_pair's_order": {"agree": 2, "disagree": 1}}, "HSE06-D3(BJ) against r²SCAN+rVV10": {"on_each_member's_sign": {"agree": 3, "disagree": 0}, "on_each_pair's_order": {"agree": 3, "disagree": 0}, "mean_difference": 0.163, "mean_absolute_difference_as_percent_of_the_mean_size": 5.0, "mean_absolute_difference_in_changes_between_members_as_percent_of_their_mean_size": 30.4}, "rev-vdW-DF2 against r²SCAN+rVV10": {"on_each_member's_sign": {"agree": 3, "disagree": 0}, "on_each_pair's_order": {"agree": 3, "disagree": 0}, "mean_difference": -0.253, "mean_absolute_difference_as_percent_of_the_mean_size": 7.7, "mean_absolute_difference_in_changes_between_members_as_percent_of_their_mean_size": 15.2}, "RPBE against r²SCAN+rVV10": {"on_each_member's_sign": {"agree": 3, "disagree": 0}, "on_each_pair's_order": {"agree": 2, "disagree": 1}, "mean_difference": -0.353, "mean_absolute_difference_as_percent_of_the_mean_size": 13.0, "mean_absolute_difference_in_changes_between_members_as_percent_of_their_mean_size": 250.0}}}]}